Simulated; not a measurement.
{"formula": "CrV(P2O7)2", "space_group": "P1", "property": "orbital make-up of the electronic states", "method": {"name": "r²SCAN+U (U = 1 eV on Cr and 1 eV on V), with Löwdin's projections of the states", "program": "our DFT code", "known_error": "In our tests on eleven compounds of Cr to Ni, VASP's U, which acts on other orbitals than our DFT code's, gave the d states 1 to 9 points more of the valence edge, in one made the lowest empty state another band's, and moved the d states' centre up by up to 0.4 eV and the anion's p down by up to 0.6 in the five where those were compared, while another choice of orbitals often changes a share by 10 to 60% of itself."}, "notes": ["Our DFT code projects the states on free atoms' orbitals, made orthogonal by Löwdin's method, and our own script averages over energy, so counts and shares are approximate.", "A shell's centre is the mean energy of the middle 80% of its filled states, over all its element's atoms, and its marks are the means around their 10% and 90% points. Its count includes its share of the bonds, so a formally empty shell has one too.", "What a shell has below the lowest energy that is counted, as in the 2s bands of N, O and F, is left out, so its count can be short.", "Energies are from the valence-band top, and states are counted down to −12 eV. A shell may have gaps between its marks, so its centre is a mean and needn't be a level. Weight in a distant band can pull a mark far out, and the centre too.", "The U lowers the filled states of the shell that it acts on and raises the empty ones, so these figures depend on its size.", "The shares of the highest filled and the lowest empty state are means over any states that are degenerate with them. Those within 0.3 eV can differ, since a flatter band nearby can outweigh that state.", "The rest of the states lies in shells that aren't named, such as most elements' outer s, or in no orbital, as between the atoms. Most metals' empty p shells aren't projected on, so their neighbours' counts and shares take in part of that weight.", "The remaining notes are on the crystal's structure and ground state.", "In our tests on oxides, the gap in r²SCAN with a U missed measured ones by 0.5 eV on average, and was about as often too wide as too narrow.", "r²SCAN+U can choose the wrong magnetic order, or give one to a crystal that really has none."], "caution": "The crystal's structure or ground state is in some doubt; see the notes after the results.", "values": {"filled_shells": {"Cr 3d": {"electrons_per_atom": 4.0, "centre_eV": -2.28, "lower_mark_eV": -6.1, "upper_mark_eV": -0.2}, "V 3d": {"electrons_per_atom": 2.8, "centre_eV": -5.39, "lower_mark_eV": -8.6, "upper_mark_eV": -2.4}, "P 3p": {"electrons_per_atom": 1.1, "centre_eV": -6.36, "lower_mark_eV": -9.7, "upper_mark_eV": -2.9}, "O 2p": {"electrons_per_atom": 5.0, "centre_eV": -4.03, "lower_mark_eV": -7.9, "upper_mark_eV": -1.6}}, "shares_within_0.3_eV_of_the_valence_band_top_percent": {"Cr 3d": 52, "O 2p": 42, "V 3d": 2, "P 3p": 1, "the rest": 3}, "shares_within_0.3_eV_of_the_conduction_band_bottom_percent": {"V 3d": 71, "O 2p": 24, "P 3p": 2, "Cr 3d": 1, "the rest": 3}, "shares_of_the_highest_filled_state_percent": {"Cr 3d": 49, "O 2p": 47, "P 3p": 1, "the rest": 3}, "shares_of_the_lowest_empty_state_percent": {"V 3d": 76, "O 2p": 19, "P 3p": 2, "the rest": 3}, "other_spins_edge_below_the_valence_band_top_eV": 0.97, "other_spins_edge_above_the_conduction_band_bottom_eV": 0.11, "top_and_bottom_have_opposite_spins": false}, "structure": {"cell": {"a": 4.787, "b": 6.928, "c": 7.894, "alpha": 89.52, "beta": 89.23, "gamma": 74.33}, "sites": [["Cr", "1a", -0.0024, 0.0011, -0.0006], ["V", "1a", 0.4315, 0.5405, 0.499], ["P", "1a", 0.4549, 0.1591, 0.7631], ["P", "1a", 0.6053, 0.7672, 0.1798], ["P", "1a", 0.8252, 0.7747, 0.6876], ["P", "1a", 0.9846, 0.3787, 0.2605], ["O", "1a", 0.0726, 0.7141, 0.5577], ["O", "1a", 0.08, 0.1901, 0.1628], ["O", "1a", 0.1806, 0.1029, 0.8035], ["O", "1a", 0.2467, 0.4441, 0.3223], ["O", "1a", 0.3647, 0.8072, 0.0554], ["O", "1a", 0.3858, 0.3471, 0.6462], ["O", "1a", 0.4916, 0.7397, 0.3621], ["O", "1a", 0.6252, 0.6359, 0.6727], ["O", "1a", 0.6338, 0.1822, 0.9122], ["O", "1a", 0.6457, -0.0062, 0.6335], ["O", "1a", 0.783, 0.3733, 0.4145], ["O", "1a", 0.7905, 0.9099, 0.1873], ["O", "1a", 0.8054, 0.5463, 0.1368], ["O", "1a", 0.9288, 0.7804, 0.8645]], "relaxed_in": "r²SCAN+U (U = 1 eV on Cr and 1 eV on V)", "starting_structure": "a calculated one from the Materials Project"}, "ground_state": {"method": "r²SCAN+U", "program": "our DFT code", "energy_above_hull_meV_per_atom": 27, "magnetic_order": "ferromagnetic", "kind_of_order_is_decided_in_this_method": false}, "notes_on_the_results": {"notes": ["The remaining notes are on the crystal's structure and ground state.", "The magnetic order is undecided, since the lowest states are too close to rank with confidence.", "The gap depends on the order: in r²SCAN+U and on the same k-points, another state, with opposed spins and no net moment, has a gap that is 0.06 eV wider.", "The electrons with a U may settle in several states, and this is the lowest that a search found in this cell."]}, "run_times": {"this_property": ["Our DFT code, r²SCAN+U single point with density of states (20 atoms, 140 k-points, 756-point k-mesh for the density of states, spin-polarised): 4.2 min on 16 vCPUs (AMD EPYC)."]}}